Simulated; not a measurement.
{"series": "Exchange of Cp in ZrCp2Cl2 with a co-reactant, in the gas", "what_changes": "the co-reactant", "about": "These values are gathered from the members' own records, and the series may have further members that aren't given here. A pair of members is compared in the methods that have both. The methods disagree on it if two put it in opposite orders, each by more than any stated margin, and it's otherwise too close to tell if one is within that margin. Signs are counted likewise. A percentage is null where the mean size is within the margin. Agreement between methods doesn't show that they're right.", "quantities": [{"quantity": "the reaction's enthalpy at 298 K, in kJ/mol", "methods_and_checks": ["Single points, in Gaussian bases, on PBE0-D3(BJ) structures, with shared vibrational and spin–orbit terms. CCSD(T) is in a triple-zeta basis, with MP2's correction to quadruple zeta. A member may never have been made. The check that follows covers only the members that are marked as within it. On 30 measured exchange enthalpies (nearly all the mean, per ligand, of replacing all of a centre's halides, methyls or hydrides with HF or water), ωB97M-V is off by a mean of 5 kJ/mol (11%), and passes the marks that were set beforehand."], "members": [{"member": "HF, which leaves F on the centre and gives H–Cp", "ωB97M-V": -15.8, "PBE0-D3(BJ)": -12.6, "r²SCAN-D4": -29.6, "ωB97M(2)": -6.2, "CCSD(T)": -5.4}, {"member": "NH3, which leaves NH2 on the centre and gives H–Cp", "ωB97M-V": 86.6, "PBE0-D3(BJ)": 85.4, "r²SCAN-D4": 76.9, "ωB97M(2)": 94.4, "CCSD(T)": 88.0}, {"member": "H2O, which leaves OH on the centre and gives H–Cp", "ωB97M-V": 28.4, "PBE0-D3(BJ)": 31.0, "r²SCAN-D4": 18.2, "ωB97M(2)": 36.9, "CCSD(T)": 34.1}], "agreement": {"margin": 4.0, "all methods": {"on_each_member's_sign": {"agree": 3, "disagree": 0}, "on_each_pair's_order": {"agree": 3, "disagree": 0}}, "PBE0-D3(BJ) against ωB97M-V": {"on_each_member's_sign": {"agree": 3, "disagree": 0}, "on_each_pair's_order": {"agree": 3, "disagree": 0}, "mean_difference": 1.53, "mean_absolute_difference_as_percent_of_the_mean_size": 5.4, "mean_absolute_difference_in_changes_between_members_as_percent_of_their_mean_size": 4.3}, "r²SCAN-D4 against ωB97M-V": {"on_each_member's_sign": {"agree": 3, "disagree": 0}, "on_each_pair's_order": {"agree": 3, "disagree": 0}, "mean_difference": -11.2, "mean_absolute_difference_as_percent_of_the_mean_size": 25.8, "mean_absolute_difference_in_changes_between_members_as_percent_of_their_mean_size": 4.0}, "ωB97M(2) against ωB97M-V": {"on_each_member's_sign": {"agree": 3, "disagree": 0}, "on_each_pair's_order": {"agree": 3, "disagree": 0}, "mean_difference": 8.63, "mean_absolute_difference_as_percent_of_the_mean_size": 19.8, "mean_absolute_difference_in_changes_between_members_as_percent_of_their_mean_size": 1.8}, "CCSD(T) against ωB97M-V": {"on_each_member's_sign": {"agree": 3, "disagree": 0}, "on_each_pair's_order": {"agree": 3, "disagree": 0}, "mean_difference": 5.83, "mean_absolute_difference_as_percent_of_the_mean_size": 13.4, "mean_absolute_difference_in_changes_between_members_as_percent_of_their_mean_size": 8.8}}}, {"quantity": "the saddle point's enthalpy over the separate reactants at 298 K, in kJ/mol", "methods_and_checks": ["Single points, in Gaussian bases, on PBE0-D3(BJ) structures, with shared vibrational and spin–orbit terms. CCSD(T) is in a triple-zeta basis, with MP2's correction to quadruple zeta. A member may never have been made. The check that follows covers only the members that are marked as within it. A check on 9 measured activation energies (of β-hydride elimination from alkyls of B, Al and Ga, and of the decay of SiH4, Si2H6 and GeH4) missed its marks, as only 5 gave a saddle in PBE0. With ωB97M-V added for such saddles, 9 of the same cases give one, and ωB97M-V is off by a mean of 10 kJ/mol (6.3%), and most on Si2H6, whose saddle lies under its products. Its changes between like molecules are 83% off, and too few are clear for a verdict. Any complex of the two reactants isn't calculated here. Where a Lewis acid meets a base such as NH3 or H2O, the barrier from their complex can be higher by 100 kJ/mol or more."], "members": [{"member": "HF, which leaves F on the centre and gives H–Cp", "ωB97M-V": 89.1, "PBE0-D3(BJ)": 83.2, "r²SCAN-D4": 61.3, "ωB97M(2)": 97.6, "CCSD(T)": 101.5}, {"member": "NH3, which leaves NH2 on the centre and gives H–Cp", "ωB97M-V": 142.9, "PBE0-D3(BJ)": 129.3, "r²SCAN-D4": 118.9, "ωB97M(2)": 149.6, "CCSD(T)": 145.9}, {"member": "H2O, which leaves OH on the centre and gives H–Cp", "ωB97M-V": 94.4, "PBE0-D3(BJ)": 85.1, "r²SCAN-D4": 69.6, "ωB97M(2)": 102.2, "CCSD(T)": 102.3}], "agreement": {"margin": 4.0, "all methods": {"on_each_member's_sign": {"agree": 3, "disagree": 0}, "on_each_pair's_order": {"agree": 2, "disagree": 0, "too_close_to_tell": 1}}, "PBE0-D3(BJ) against ωB97M-V": {"on_each_member's_sign": {"agree": 3, "disagree": 0}, "on_each_pair's_order": {"agree": 2, "disagree": 0, "too_close_to_tell": 1}, "mean_difference": -9.6, "mean_absolute_difference_as_percent_of_the_mean_size": 8.8, "mean_absolute_difference_in_changes_between_members_as_percent_of_their_mean_size": 14.3}, "r²SCAN-D4 against ωB97M-V": {"on_each_member's_sign": {"agree": 3, "disagree": 0}, "on_each_pair's_order": {"agree": 3, "disagree": 0}, "mean_difference": -25.5, "mean_absolute_difference_as_percent_of_the_mean_size": 23.5, "mean_absolute_difference_in_changes_between_members_as_percent_of_their_mean_size": 7.1}, "ωB97M(2) against ωB97M-V": {"on_each_member's_sign": {"agree": 3, "disagree": 0}, "on_each_pair's_order": {"agree": 3, "disagree": 0}, "mean_difference": 7.67, "mean_absolute_difference_as_percent_of_the_mean_size": 7.0, "mean_absolute_difference_in_changes_between_members_as_percent_of_their_mean_size": 3.3}, "CCSD(T) against ωB97M-V": {"on_each_member's_sign": {"agree": 3, "disagree": 0}, "on_each_pair's_order": {"agree": 2, "disagree": 0, "too_close_to_tell": 1}, "mean_difference": 7.77, "mean_absolute_difference_as_percent_of_the_mean_size": 7.1, "mean_absolute_difference_in_changes_between_members_as_percent_of_their_mean_size": 17.5}}}]}